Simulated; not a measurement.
{"formula": "Ba4BiO6", "space_group": "R-3c", "property": "Bader charges", "method": {"name": "r²SCAN, with Bader's analysis of the density", "program": "our DFT code", "known_error": "In our tests on over 100 crystals, our DFT code's and VASP's mean charges of an element differed by 0.01 e in the median, and by about 0.3 e at most, in perchlorates, where our DFT code's match a calculation with all the electrons."}, "notes": ["Sites are numbered by element in the order of the structure's list, and are given only where an element's atoms differ by 0.05 e or more.", "A Bader charge is not an oxidation state: in a salt it's usually smaller, and in an alloy it also counts how the atoms share the space.", "Our own script averages the atoms' charges, and gives any maximum of the density on a bond between two like atoms of a non-metal or metalloid to those atoms.", "Electrons between the atoms, as in an electride, count as an atom's unless the density has a maximum there.", "The values leave out spin–orbit coupling.", "The remaining notes are on the crystal's structure and ground state.", "Without a U, r²SCAN can turn an insulating oxide or halide with moments into a metal.", "r²SCAN can give a metal moments that are too large, or that the real one lacks, and can choose the wrong order."], "caution": "The crystal's structure or ground state is in some doubt; see the notes after the results.", "structure": {"cell": {"a": 10.597, "c": 12.972}, "sites": [["Ba", "6a", 0, 0, 0.25], ["Ba", "18e", 0.3597, 0, 0.25], ["Bi", "6b", 0, 0, 0], ["O", "36f", 0.0271, 0.1874, 0.3974]], "relaxed_in": "r²SCAN", "starting_structure": "a calculated one from the Alexandria database"}, "values": {"mean_charges_e": {"Ba": 1.53, "Bi": 1.96, "O": -1.35}, "charges_of_unlike_sites_e": {"Ba1": 1.48, "Ba2": 1.55}, "mean_basin_volumes_Å3": {"Ba": 24.7, "Bi": 15.0, "O": 16.1}}, "ground_state": {"method": "r²SCAN", "program": "our DFT code", "energy_above_hull_meV_per_atom": 36, "magnetic_order": "ferromagnetic", "kind_of_order_is_decided_in_this_method": false}, "notes_on_the_results": {"notes": ["The remaining notes are on the crystal's structure and ground state.", "The ground state's Fermi level lies about 0.7 eV above a gap of about 0.8 eV, with 2 electrons between them for every 22 atoms, and about 0.6 eV below a gap of about 1.3 eV, with 2 holes between them for every 22 atoms.", "By the formula's charges, its Bi has a partly filled s shell, so in the real crystal those ions may split into two valences, and have no moments. In our tests the lowest forms of BaBiO₃, SrBiO₃ and BiO₂ had two Bi sites and no moments."]}, "run_times": {"this_property": ["Our DFT code, r²SCAN single point with Bader charges (22 atoms, 256 k-points, spin-polarised): 76 s on 16 vCPUs (AMD EPYC)."]}}